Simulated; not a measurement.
{"title": "Selective deposition: HfCl₄ [hafnium tetrachloride] on a layer of the inhibitor benzotriazole on bare W(110)", "layer": {"each_molecule_binds_by": "benzotriazole → C₆H₅N₃*", "molecules_in_the_full_cell": 3, "molecules_per_nm2": 2.0, "note": "The layer is taken as given here, whether or not it would form and last at a process's temperature."}, "notation": "A star marks what is bound to the surface, and an inhibitor's group is written as its formula in square brackets.", "series": [{"series": "Selective deposition: HfCl₄ [hafnium tetrachloride] on a layer of benzotriazole on each surface", "what_changes": "the surface"}, {"series": "Selective deposition: each precursor on a layer of benzotriazole on bare W(110)", "what_changes": "the precursor"}, {"series": "Selective deposition: HfCl₄ [hafnium tetrachloride] on a layer of each inhibitor on bare W(110)", "what_changes": "the inhibitor"}], "method": {"slab": "The slab was cut from the bulk crystal, with 4 atomic layers. The lowest 2 are held at the bulk's places. Its pattern was then repeated in a wider cell. Learned potentials proposed the layer's packing. For this record DFT relaxed all but the 42 held atoms of the slab's 126 (W₈₄C₁₈H₁₅N₉), in a periodic cell of 12.94 by 12.94 Å at 118° (1.48 nm²) that is 25 Å high. Those atoms and that height are the full layer's.", "dft": "Plane-wave PAW DFT, with a cutoff of 510 eV (around which the plane waves fade out), a 2×2 mesh of k-points shifted from Γ by 0.5 and 0.5 of a step, Gaussian smearing of 0.2 eV and a dipole correction. Each gas is one molecule in a box, at the same cutoff. Structures were converged on r²SCAN+rVV10's own forces, to 0.05 eV/Å, or at worst 0.1, unless a doubt says otherwise, by our optimiser, in which a learned potential only chooses the next point. Each energy is then a single point with a search for lower electronic states, magnetic ones included. The values in optB88-vdW and rev-vdW-DF2 are such single points on r²SCAN+rVV10's structures, and not those methods' own minima or saddles.", "search": "The structures were proposed by the potential PET-MAD (PET-MAD-S 1.6, learned from r²SCAN without spin), with D3(BJ) added. For binding, the whole precursor was dropped on the layer from up to 32 starts, and the lowest were briefly annealed with the layer. A reaction's own start counts as bound too, unless the potential's way in to it has a hump that would hinder it. A lower start behind such a hump is noted, or listed as a reaction if it binds by over 1.8 eV. Each search's energies count from the lowest, in DFT, of a few forms of the layer alone, among them any lower one that it had itself made. These reactions were searched, unless a note says otherwise: the sort that is fastest on the clean face and up to two others, at the roomiest places that the layer leaves, and the likeliest of a few sorts of attack on the inhibitor. For each, the precursor was lowered into the layer from up to 32 starts, held with its bonds half made, and annealed. The lowest structures were climbed to saddles, or scanned along those bonds. Where the top was low, the precursor was also drawn back out by stages, to look for a higher point on its way in. DFT then converged the best path's top and its products, but didn't follow the path between them. A saddle has a negative curvature in DFT along the reacting bonds, and may have soft unstable motions besides. Where none was reached, the top is a structure that springs held, without the springs' energy, which can lie above or below the true saddle. Where the way in has a top too, the values are for the one whose free energy at 500 K is estimated to be higher, and each rate takes whichever is higher by its own method and temperature. A second learned potential also annealed some of the best structures, and its structure is used where DFT found that clearly lower. A lower pose or path, or another reaction altogether, may exist.", "states": "All of these are r²SCAN+rVV10's, unless a key names another method. An atom's number is its place in the cell, and a bonded neighbour is any atom within about 1.3 times the sum of the covalent radii, which at a saddle can be a mere contact. Energies count from the surface before the step, with any arriving gas far away. The dipole is the whole cell's, and is positive where its positive end is on top. The room above a site is the mean distance to the inhibitors' nearest heavy atom from points 1.5, 3 and 4.5 Å above it, each counted up to 6 Å. Positions are those of the precursor and the atoms that hold it, with the vacuum along +z.", "rates": "Rates are by transition-state theory, from each named method's energies on r²SCAN+rVV10's structures, with a value for each temperature. The spread is the range of the methods' logarithms. rev-vdW-DF2 and optB88-vdW are close kin, so their agreement shows little. Gases are ideal, with their translation, rigid rotation, symmetry number and spin. Vibrations from the clean face are r²SCAN+rVV10's harmonic ones for the same sort of state without the inhibitor, so they leave out any entropy that crowding takes. Estimated vibrations come from a rule of ours, which turns a gas's rigid motions into soft vibrations and is fitted to calculated ones, so their prefactors are only typical ones. On 919 calculated states, most of them outside that fit, it misses the free energy's thermal part by 12% on average (about 13-fold in a rate at 280 °C), and by far more with bulky ligands, so it's shifted to match a like calculated state where there is one. Every site is taken to cover 0.2 nm², to match the calculated one, to ignore its neighbours and to trap each molecule that strikes it while it's empty. Desorption follows from that by detailed balance. “At once” marks a constant over kT/h, about 10¹³ s⁻¹, where this theory fails and no spread is given. A reaction's rate is how fast an unreacted site is converted for good, if that were its only reaction. A product can fall back until its by-product leaves, or until a further step uses it up, which is assumed to take a second. Only the time that a site spends unreacted is counted, so a rate can exceed that step's. The rate includes the wait for a molecule, so it can't exceed the collisions, and methods that all reach that limit may still differ on the barrier. Tunnelling, other conformers and a weakly bound molecule's free gliding are left out, so the spread isn't the whole error. These are single steps on an ideal face, and not rates of growth."}, "known_errors": ["This method's transition states missed our check against measurements: r²SCAN+rVV10 put 18 of 19, mostly of small molecules on silicon and metals, lower against the gas than experiments do, and was off by 0.38 eV on average (76% of their mean size, or 3.7 decades in a rate at 250 °C), and rev-vdW-DF2 by 0.30 eV (59%). A second check judged r²SCAN+rVV10's mean errors by pass marks that we fixed beforehand. Its measurements are mostly of small molecules, and its desorptions mostly of weakly bound ones, near 200 K. The 55 free-energy barriers to desorption from metals were 22% off, mostly too high, which passes, but is no better than guessing one value for all (rev-vdW-DF2 was 30% off, mostly too low, and misses). Without Au and Ag r²SCAN+rVV10's error is 32%, which would miss. The 31 on bare oxides and graphite were 18% off, which passes (rev-vdW-DF2 was 29% off, and misses). The 20 prefactors of desorption were 1.5 decades off, mostly too high, which only just passes, but is no better than guessing one value for all. The 16 free-energy barriers to a first reaction on metals were 26% off, mostly too low, which misses (rev-vdW-DF2 was 26% off, mostly too low, and misses). The 14 free-energy barriers to a layer's decomposition on metals were 51% off, mostly too high, which misses, and is no better than guessing one value for all (rev-vdW-DF2 was 50% off, and misses). The worst was four times too high, in a perfect layer that left its fragments no free site, and 3 more layers gave no value. The 10 chances that a precursor reacts at a collision were 4.2 decades off, too high in 8, which misses, and is no better than guessing one value for all (rev-vdW-DF2 was 4.0 decades off, too high in 8, and misses). About half of those references are our estimates from the dose that saturates a face, whereas the calculation is for its best site. The 12 chances that H₂ or CH₄ reacts at a collision with a metal were 1.6 decades off, too high in 12, which passes (rev-vdW-DF2 was 1.0 decades off, too high in 10, and passes). The 43 full layers' densities were 27% off, which misses. On metals the outcome was right for 42 of 43 molecules that react on heating, and 18 of 27 that leave whole, which misses. Another 5 of its slowest cases hadn't ended. No rate was checked for a precursor of Mo, Ru or Hf, on a native oxide, or for any precursor on a layer.", "The layer is one packing in a small periodic cell, on an ideal slab, and a missing molecule repeats in every cell. A real layer has a range of gaps, and boundaries and dirt, and can spread aside to make room. A co-reactant can also change it, as by hydrolysing a silane's remaining ligands. So these numbers don't say whether a real film grows. No barrier in a layer has been checked against a measurement.", "Forty cases on layers were searched again, from another seed and with twice the effort. In r²SCAN+rVV10, 76 bound states moved by 0.06 eV on average (5% of the binding), and three were lower by 0.2 to 0.9 eV. 126 reactions' tops moved by 0.15 eV (13% of their mean distance from the gas's level): 12 were lower by 0.2 to 1.3 eV, and 14 higher by 0.2 to 1.0. So the fastest rate at 250 °C moved over a hundredfold on 17 of 75 faces. Both searches share their potentials and their rules for sites, and can miss the same path.", "Outside the rates, energies are electronic ones, extrapolated to no smearing, with no zero-point, thermal or entropy terms and no spin–orbit coupling. They hold for this slab and coverage, and the slab's size wasn't varied for this case.", "These are calculated steps on ideal slabs, and no forecast of whether or where a film grows, even where the methods agree. A rule that we built on such steps called 22 of 50 published cases of selective deposition rightly (44%), where always saying “no selectivity” gets 25."], "on_the_full_layer": {"the_layer_alone": {"room_above_the_roomiest_site_Å": 3.1, "work_function_eV": 3.67, "dipole_e_Å": 1.13}, "binding": {"value": {"quantity": "adsorption energy of the whole precursor, which is negative where it binds", "eV": {"r²SCAN+rVV10": -1.43, "optB88-vdW": -1.38, "rev-vdW-DF2": -1.16}, "agreement": "The slab's 3 methods with dispersion agree on the sign, and span 0.27 eV, or 19% of r²SCAN+rVV10's value."}, "held_by": "bonding of its Hf to an inhibitor's N and hydrogen bonding of its Cl to an inhibitor's H", "shortest_distances_Å": {"its Cl to an inhibitor's H": 2.3, "its Hf to an inhibitor's N": 2.18}, "height_of_its_Hf_above_the_undisturbed_layer's_highest_heavy_atom_Å": -0.1, "bader_charge_of_the_bound_molecule_e": -0.23}, "reactions": [{"sort": "scission of its Hf–Cl bond", "equation": "HfCl₄ → HfCl₃* + Cl*", "outcome": "DFT converged a saddle, which in the learned potential leads from the whole precursor to the products. On the way in between the inhibitors, the potential found no hump that lay above both its own top of the reaction and a level 1.1 eV under the gas.", "values": [{"quantity": "energy of the saddle, from the layer and the gas apart", "eV": {"r²SCAN+rVV10": -1.17, "optB88-vdW": -1.07, "rev-vdW-DF2": -0.89}, "agreement": "The slab's 3 methods with dispersion agree on the sign, and span 0.28 eV, or 24% of r²SCAN+rVV10's value."}, {"quantity": "barrier, from the bound precursor to the saddle", "eV": {"r²SCAN+rVV10": 0.26, "optB88-vdW": 0.31, "rev-vdW-DF2": 0.27}, "agreement": "The slab's 3 methods with dispersion span 0.05 eV, or 19% of r²SCAN+rVV10's value."}, {"quantity": "that top less the same reaction's on the clean face, each from its own reactants apart, in its own cell and at its own best site, which needn't be the same one", "eV": {"r²SCAN+rVV10": 1.85, "optB88-vdW": 1.37, "rev-vdW-DF2": 1.73}, "agreement": "The slab's 3 methods with dispersion agree on the sign, and span 0.48 eV, or 26% of r²SCAN+rVV10's value."}, {"quantity": "reaction energy with all the products on the surface, from the layer and the gas apart", "eV": {"r²SCAN+rVV10": -1.96, "optB88-vdW": -1.81, "rev-vdW-DF2": -1.69}, "agreement": "The slab's 3 methods with dispersion agree on the sign, and span 0.27 eV, or 14% of r²SCAN+rVV10's value."}], "states": [{"state": "the reaction's top", "energy_eV": -1.17, "lengths_Å": {"Hf127–Cl131": 2.65, "Cl131–W64": 2.97}, "height_of_its_Hf_above_the_undisturbed_layer's_highest_heavy_atom_Å": -0.2, "bonded_neighbours_Å": {"W64": "N117 2.17, 10 W at 2.67 to 3.27, Cl131 2.97", "Hf127": "N104 2.12, N105 2.22, Cl130 2.36, Cl129 2.39, Cl128 2.41, Cl131 2.65", "Cl131": "Hf127 2.65, W64 2.97"}, "bader_charges_e": {"W64": 0.33, "Hf127": 2.45, "Cl131": -0.69}, "work_function_eV": 4.78, "dipole_e_Å": 0.22}, {"state": "the products on the surface", "energy_eV": -1.96, "lengths_Å": {"Hf127–Cl131": 4.59, "Cl131–W64": 2.51}, "height_of_its_Hf_above_the_undisturbed_layer's_highest_heavy_atom_Å": -0.1, "bonded_neighbours_Å": {"W64": "N117 2.19, Cl131 2.51, 10 W at 2.68 to 3.28", "Hf127": "N104 2.09, N105 2.14, Cl130 2.33, Cl129 2.36, Cl128 2.36", "Cl131": "W84 2.45, W64 2.51, W68 2.71"}, "bader_charges_e": {"W64": 0.38, "Hf127": 2.4, "Cl131": -0.63}, "work_function_eV": 4.27, "dipole_e_Å": 0.64}], "positions_Å": {"the reaction's top": "W64 2.38 3.83 12.79; N104 5.05 6.23 14.24; N105 6.48 6.26 14.73; Hf127 4.99 5.77 16.31; Cl128 2.82 6.67 16.83; Cl129 5.90 7.63 17.50; Cl130 6.15 4.16 17.60; Cl131 3.61 3.66 15.49"}}, {"sort": "an attack at the inhibitor's own N–H", "equation": "[C₆H₄N₃]H* + HfCl₄ → [C₆H₄N₃]HfCl₃* + HCl", "outcome": "DFT converged a saddle. On the way in between the inhibitors, the potential found no hump that lay above both its own top of the reaction and a level 1.1 eV under the gas.", "doubts": ["Some of these results are doubtful; see the notes after them."], "values": [{"quantity": "energy of the saddle, from the layer and the gas apart", "eV": {"r²SCAN+rVV10": 0.09, "optB88-vdW": 0.22, "rev-vdW-DF2": 0.26}, "agreement": "The slab's 3 methods with dispersion agree on the sign, and span 0.17 eV, about a value near zero."}, {"quantity": "barrier, from the bound precursor to the saddle", "eV": {"r²SCAN+rVV10": 1.52, "optB88-vdW": 1.6, "rev-vdW-DF2": 1.42}, "agreement": "The slab's 3 methods with dispersion span 0.18 eV, or 12% of r²SCAN+rVV10's value."}, {"quantity": "reaction energy with all the products on the surface, from the layer and the gas apart", "eV": {"r²SCAN+rVV10": -0.3, "optB88-vdW": -0.25, "rev-vdW-DF2": -0.16}, "agreement": "The slab's 3 methods with dispersion agree on the sign, and span 0.14 eV, or 47% of r²SCAN+rVV10's value."}, {"quantity": "reaction energy with its last product in the gas, from the layer and the gas apart", "eV": {"r²SCAN+rVV10": 0.17, "optB88-vdW": 0.24, "rev-vdW-DF2": 0.27}, "agreement": "The slab's 3 methods with dispersion agree on the sign, and span 0.10 eV, or 59% of r²SCAN+rVV10's value."}], "states": [{"state": "the reaction's top", "energy_eV": 0.09, "lengths_Å": {"H125–Cl128": 1.57, "Hf127–N117": 2.18, "N117–H125": 1.31, "Hf127–Cl128": 3.6}, "height_of_its_Hf_above_the_undisturbed_layer's_highest_heavy_atom_Å": -1.0, "bonded_neighbours_Å": {"N117": "H125 1.31, C116 1.44, Hf127 2.18, W65 2.20, W64 2.32", "H125": "N117 1.31, Cl128 1.57", "Hf127": "N117 2.18, Cl130 2.33, Cl131 2.36, Cl129 2.43, W64 2.91", "Cl128": "H125 1.57"}, "bader_charges_e": {"N117": -1.38, "H125": 0.43, "Hf127": 2.21, "Cl128": -0.61}, "work_function_eV": 4.75, "dipole_e_Å": 0.24}, {"state": "the products on the surface", "energy_eV": -0.3, "lengths_Å": {"H125–Cl128": 1.3, "Hf127–N117": 2.08, "N117–H125": 3.55, "Hf127–Cl128": 4.3}, "height_of_its_Hf_above_the_undisturbed_layer's_highest_heavy_atom_Å": -1.1, "bonded_neighbours_Å": {"N117": "C116 1.43, Hf127 2.08, W65 2.14, W64 2.25", "H125": "Cl128 1.30", "Hf127": "N117 2.08, Cl130 2.38, Cl131 2.38, Cl129 2.47, W64 2.86, W69 3.52", "Cl128": "H125 1.30"}, "bader_charges_e": {"N117": -1.37, "H125": 0.34, "Hf127": 2.19, "Cl128": -0.36}, "work_function_eV": 4.53, "dipole_e_Å": 0.42}, {"state": "the surface without what leaves", "energy_eV": 0.17, "lengths_Å": {"Hf127–N117": 2.09}, "height_of_its_Hf_above_the_undisturbed_layer's_highest_heavy_atom_Å": -1.0, "bonded_neighbours_Å": {"N117": "C116 1.43, Hf127 2.09, W65 2.13, W64 2.25", "Hf127": "N117 2.09, Cl130 2.34, Cl131 2.37, Cl129 2.47, W64 2.90, W69 3.56"}, "bader_charges_e": {"N117": -1.38, "Hf127": 2.22}, "work_function_eV": 4.44, "dipole_e_Å": 0.5}], "notes_on_the_results": {"doubts": ["Its saddle wasn't followed down to the reactants and the products."]}}], "rates": {"celsius": [150, 250, 350], "gas_pressure_Pa": 10, "log10_collisions_with_a_site_per_second": [4.2, 4.1, 4.1], "the_whole_molecule": {"vibrations": "estimated", "entropy_of_adsorption_J_per_mol_K_at_250_C_and_1_bar": -200, "desorption": {"log10_prefactor_per_second_at_250_C": 18.3, "arrhenius_activation_energy_eV_at_250_C": {"r²SCAN+rVV10": 1.37, "rev-vdW-DF2": 1.1, "optB88-vdW": 1.32}, "log10_rate_constant_per_second": {"r²SCAN+rVV10": [2.0, 5.1, 7.2], "rev-vdW-DF2": [5.2, 7.7, 9.4], "optB88-vdW": [2.5, 5.6, 7.6], "spread": [3.2, 2.6, 2.2]}}, "log10_share_of_sites_taken_if_it_did_not_react": {"r²SCAN+rVV10": [0.0, -1.1, -3.2], "rev-vdW-DF2": [-1.1, -3.6, -5.3], "optB88-vdW": [0.0, -1.5, -3.5], "spread": [1.1, 2.5, 2.1]}}, "reactions": [{"equation": "HfCl₄ → HfCl₃* + Cl*", "note": "By r²SCAN+rVV10 at 350 °C its product mostly falls back, so its rate rests on the assumed further step, and would be higher if that is quicker.", "vibrations": "from the clean face and estimated", "over_its_transition_state_from_the_bound_molecule": {"log10_prefactor_per_second_at_250_C": 13.1, "arrhenius_activation_energy_eV_at_250_C": {"r²SCAN+rVV10": 0.3, "rev-vdW-DF2": 0.31, "optB88-vdW": 0.36}, "log10_rate_constant_per_second": {"r²SCAN+rVV10": [9.5, 10.2, 10.7], "rev-vdW-DF2": [9.4, 10.1, 10.6], "optB88-vdW": [8.8, 9.7, 10.2], "spread": [0.7, 0.5, 0.5]}}, "log10_reverse_rate_constant_per_second": {"r²SCAN+rVV10": [3.2, 5.0, 6.2], "rev-vdW-DF2": [3.1, 5.0, 6.2], "optB88-vdW": [3.8, 5.5, 6.6], "spread": [0.7, 0.5, 0.4]}, "log10_rate_of_first_reaching_its_product_per_site_per_second": {"r²SCAN+rVV10": [4.2, 4.1, 4.1], "rev-vdW-DF2": [4.2, 4.1, 4.0], "optB88-vdW": [4.2, 4.1, 4.1], "spread": [0.0, 0.0, 0.1]}, "log10_rate_per_site_per_second_if_it_were_the_only_reaction": {"r²SCAN+rVV10": [4.2, 3.8, 1.3], "rev-vdW-DF2": [4.1, 1.5, -0.9], "optB88-vdW": [4.1, 2.7, 0.1], "spread": [0.1, 2.3, 2.2]}}, {"equation": "[C₆H₄N₃]H* + HfCl₄ → [C₆H₄N₃]HfCl₃* + HCl, where the inhibitor's group is in square brackets", "vibrations": "estimated", "over_its_transition_state_from_the_bound_molecule": {"log10_prefactor_per_second_at_250_C": 13.1, "log10_rate_constant_per_second": {"r²SCAN+rVV10": [-4.9, -1.5, 0.9], "rev-vdW-DF2": [-3.7, -0.5, 1.7], "optB88-vdW": [-5.8, -2.2, 0.2], "spread": [2.1, 1.7, 1.5]}}, "log10_rate_per_site_per_second_if_it_were_the_only_reaction": {"r²SCAN+rVV10": [-4.9, -2.5, -2.3], "rev-vdW-DF2": [-4.8, -4.1, -3.7], "optB88-vdW": [-5.9, -3.7, -3.3], "spread": [1.1, 1.6, 1.4]}}]}}, "on_the_layer_with_one_molecule_missing": {"the_layer_alone": {"room_above_the_roomiest_site_Å": 4.3, "work_function_eV": 3.93, "dipole_e_Å": 0.91}, "binding": {"value": {"quantity": "adsorption energy of the whole precursor, which is negative where it binds", "eV": {"r²SCAN+rVV10": -3.23, "optB88-vdW": -2.9, "rev-vdW-DF2": -2.88}, "agreement": "The slab's 3 methods with dispersion agree on the sign, and span 0.35 eV, or 11% of r²SCAN+rVV10's value."}, "held_by": "bonding of its Hf to the face's W and bonding of its Cl to the face's W", "shortest_distances_Å": {"its Cl to the face's W": 2.52, "its Hf to the face's W": 2.73}, "height_of_its_Hf_above_the_undisturbed_layer's_highest_heavy_atom_Å": 0.1, "bader_charge_of_the_bound_molecule_e": -0.78}, "reactions": [{"sort": "scission of its Hf–Cl bond", "equation": "HfCl₄ → HfCl₃* + Cl*", "outcome": "DFT converged a saddle, which in the learned potential leads from the whole precursor to the products. On the way in between the inhibitors, the potential found no hump that lay above both its own top of the reaction and a level 1.1 eV under the gas.", "values": [{"quantity": "energy of the saddle, from the layer and the gas apart", "eV": {"r²SCAN+rVV10": -2.78, "optB88-vdW": -2.45, "rev-vdW-DF2": -2.45}, "agreement": "The slab's 3 methods with dispersion agree on the sign, and span 0.33 eV, or 12% of r²SCAN+rVV10's value."}, {"quantity": "barrier, from the bound precursor to the saddle", "eV": {"r²SCAN+rVV10": 0.45, "optB88-vdW": 0.45, "rev-vdW-DF2": 0.42}, "agreement": "The slab's 3 methods with dispersion span 0.03 eV, or 7% of r²SCAN+rVV10's value."}, {"quantity": "that top less the same reaction's on the clean face, each from its own reactants apart, in its own cell and at its own best site, which needn't be the same one", "eV": {"r²SCAN+rVV10": 0.24, "optB88-vdW": 0.0, "rev-vdW-DF2": 0.16}, "agreement": "The slab's 3 methods with dispersion span 0.24 eV, or 100% of r²SCAN+rVV10's value."}, {"quantity": "reaction energy with all the products on the surface, from the layer and the gas apart", "eV": {"r²SCAN+rVV10": -2.83, "optB88-vdW": -2.45, "rev-vdW-DF2": -2.47}, "agreement": "The slab's 3 methods with dispersion agree on the sign, and span 0.38 eV, or 13% of r²SCAN+rVV10's value."}], "states": [{"state": "the reaction's top", "energy_eV": -2.78, "lengths_Å": {"Hf113–Cl114": 3.3, "Cl114–W64": 2.51}, "height_of_its_Hf_above_the_undisturbed_layer's_highest_heavy_atom_Å": 0.1, "bonded_neighbours_Å": {"W64": "Cl114 2.51, 10 W at 2.65 to 3.26, Hf113 3.20", "Hf113": "Cl117 2.36, Cl115 2.45, Cl116 2.46, W82 2.69, W64 3.20, W81 3.23, W65 3.24", "Cl114": "W64 2.51, W84 2.59, W68 2.96"}, "bader_charges_e": {"W64": 0.06, "Hf113": 1.82, "Cl114": -0.66}, "work_function_eV": 4.27, "dipole_e_Å": 0.64}, {"state": "the products on the surface", "energy_eV": -2.83, "lengths_Å": {"Hf113–Cl114": 3.82, "Cl114–W64": 2.51}, "height_of_its_Hf_above_the_undisturbed_layer's_highest_heavy_atom_Å": 0.1, "bonded_neighbours_Å": {"W64": "Cl114 2.51, 10 W at 2.65 to 3.27, Hf113 3.46", "Hf113": "Cl117 2.35, Cl115 2.42, Cl116 2.42, W82 2.65, W65 3.34, W81 3.35, W64 3.46", "Cl114": "W64 2.51, W84 2.51, W68 2.68"}, "bader_charges_e": {"W64": 0.08, "Hf113": 1.85, "Cl114": -0.64}, "work_function_eV": 4.19, "dipole_e_Å": 0.7}], "positions_Å": {"the reaction's top": "W64 2.37 3.83 12.62; W65 2.11 6.55 12.76; W68 5.11 2.17 12.81; W81 -0.21 2.73 12.71; W82 -0.44 5.50 12.59; W84 2.51 1.09 12.65; Hf113 0.52 4.85 15.03; Cl114 2.89 2.57 14.74; Cl115 -0.32 2.57 15.32; Cl116 2.36 6.45 15.37; Cl117 -0.97 5.91 16.53"}}], "not_searched": ["No further reaction was searched, since in the learned potential the precursor reacts freely with the face itself."], "rates": {"celsius": [150, 250, 350], "gas_pressure_Pa": 10, "log10_collisions_with_a_site_per_second": [4.2, 4.1, 4.1], "the_whole_molecule": {"vibrations": "estimated", "entropy_of_adsorption_J_per_mol_K_at_250_C_and_1_bar": -200, "desorption": {"log10_prefactor_per_second_at_250_C": 18.3, "arrhenius_activation_energy_eV_at_250_C": {"r²SCAN+rVV10": 3.17, "rev-vdW-DF2": 2.82, "optB88-vdW": 2.84}, "log10_rate_constant_per_second": {"r²SCAN+rVV10": [-19.4, -12.2, -7.3], "rev-vdW-DF2": [-15.3, -8.8, -4.5], "optB88-vdW": [-15.5, -9.1, -4.7], "spread": [4.1, 3.4, 2.8]}}, "log10_share_of_sites_taken_if_it_did_not_react": {"r²SCAN+rVV10": [0.0, 0.0, 0.0], "rev-vdW-DF2": [0.0, 0.0, 0.0], "optB88-vdW": [0.0, 0.0, 0.0], "spread": [0.0, 0.0, 0.0]}}, "reactions": [{"equation": "HfCl₄ → HfCl₃* + Cl*", "note": "By r²SCAN+rVV10 at 150 °C its product mostly falls back, so its rate rests on the assumed further step, and would be higher if that is quicker, as when its parts move apart on the metal or one of them desorbs.", "vibrations": "from the clean face and estimated", "over_its_transition_state_from_the_bound_molecule": {"log10_prefactor_per_second_at_250_C": 13.1, "arrhenius_activation_energy_eV_at_250_C": {"r²SCAN+rVV10": 0.5, "rev-vdW-DF2": 0.47, "optB88-vdW": 0.5}, "log10_rate_constant_per_second": {"r²SCAN+rVV10": [7.2, 8.3, 9.1], "rev-vdW-DF2": [7.5, 8.6, 9.3], "optB88-vdW": [7.2, 8.3, 9.1], "spread": [0.3, 0.3, 0.2]}}, "log10_reverse_rate_constant_per_second": {"r²SCAN+rVV10": [12.0, 12.1, 12.2], "rev-vdW-DF2": [12.4, 12.5, 12.5], "optB88-vdW": [12.6, 12.6, 12.6], "spread": [0.6, 0.5, 0.4]}, "log10_rate_of_first_reaching_its_product_per_site_per_second": {"r²SCAN+rVV10": [4.2, 4.1, 4.1], "rev-vdW-DF2": [4.2, 4.1, 4.1], "optB88-vdW": [4.2, 4.1, 4.1], "spread": [0.0, 0.0, 0.0]}, "log10_rate_per_site_per_second": {"r²SCAN+rVV10": [-4.8, -3.8, -3.1], "rev-vdW-DF2": [-4.9, -3.9, -3.2], "optB88-vdW": [-5.4, -4.3, -3.5], "spread": [0.6, 0.5, 0.4]}}]}}, "run_times": ["annealing of the layer with the learned potential PET-MAD and D3(BJ), 2 runs (112 to 126 atoms): 194 to 222 s each on 16 vCPUs (AMD EPYC, Intel Xeon).", "search for the precursor's poses on the layer with the learned potential PET-MAD and D3(BJ), 2 runs (117 to 131 atoms): 434 to 443 s each on 16 vCPUs (AMD EPYC).", "search for the precursor's reaction in the layer with the learned potential PET-MAD and D3(BJ), 3 runs (117 to 131 atoms): 1,089 to 1,536 s each on 16 vCPUs (AMD EPYC).", "r²SCAN+rVV10 relaxation of a molecule in the DFT code, with the learned potential PET-MAD choosing the steps, 2 runs (2 to 5 atoms): 12 to 25 s each on 8 vCPUs (AMD EPYC).", "r²SCAN+rVV10 single point of a molecule in the DFT code, with a search for lower electronic states, 2 runs (2 to 5 atoms): 12 to 30 s each on 8 vCPUs (AMD EPYC).", "r²SCAN+rVV10 relaxation, with the learned potential PET-MAD choosing the steps, 9 runs (112 to 131 atoms): 47 to 351 s each on 16 vCPUs (AMD EPYC).", "anneals by molecular dynamics, and relaxations with a learned potential, and not DFT, 6 runs (117 to 131 atoms): 117 to 183 s each on one shared H100.", "r²SCAN+rVV10 single point, with a search for lower electronic states, 11 runs (112 to 131 atoms): 768 to 2,756 s each on 16 vCPUs (AMD EPYC, Intel Xeon).", "r²SCAN+rVV10 search for a saddle in the DFT code, with the learned potential PET-MAD choosing the steps, 3 runs (117 to 131 atoms): 219 to 387 s each on 16 vCPUs (AMD EPYC).", "rev-vdW-DF2 single point, with a search for lower electronic states, 11 runs (112 to 131 atoms): 333 to 1,456 s each on 16 vCPUs (AMD EPYC, Intel Xeon).", "optB88-vdW single point, with a search for lower electronic states, 11 runs (112 to 131 atoms): 313 to 585 s each on 16 vCPUs (AMD EPYC, Intel Xeon).", "rev-vdW-DF2 single point of a molecule in the DFT code, with a search for lower electronic states, 2 runs (2 to 5 atoms): 10 to 24 s each on 8 vCPUs (AMD EPYC).", "optB88-vdW single point of a molecule in the DFT code, with a search for lower electronic states, 2 runs (2 to 5 atoms): 10 to 24 s each on 8 vCPUs (AMD EPYC)."]}